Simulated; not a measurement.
{"formula": "LiAl2(OH)6Cl", "space_group": "P6_3/mcm", "property": "Bader charges", "method": {"name": "r²SCAN+rVV10, with Bader's analysis of the density", "program": "our DFT code", "known_error": "In our tests on over 100 crystals, our DFT code's and VASP's mean charges of an element differed by 0.01 e in the median, and by about 0.3 e at most, in perchlorates, where our DFT code's match a calculation with all the electrons."}, "notes": ["A Bader charge is not an oxidation state: in a salt it's usually smaller, and in an alloy it also counts how the atoms share the space.", "Our own script averages the atoms' charges, and gives any maximum of the density on a bond between two like atoms of a non-metal or metalloid to those atoms.", "The remaining notes are on the crystal's structure and ground state.", "The gap in r²SCAN+rVV10 is typically 20 to 30% too narrow, by our tests."], "values": {"mean_charges_e": {"Li": 0.9, "Al": 2.6, "O": -1.5, "H": 0.62, "Cl": -0.78}, "mean_basin_volumes_Å3": {"Li": 2.9, "Al": 3.1, "O": 14.9, "H": 2.5, "Cl": 36.2}}, "structure": {"cell": {"a": 5.077, "c": 14.2}, "sites": [["Li", "2b", 0, 0, 0], ["Al", "4d", "1/3", "2/3", 0], ["O", "12k", 0.3656, 0, 0.0684], ["H", "12k", 0.3119, 0, 0.1338], ["Cl", "2a", 0, 0, 0.25]], "relaxed_in": "r²SCAN+rVV10", "starting_structure": "a calculated one from the Materials Project"}, "ground_state": {"method": "r²SCAN+rVV10", "program": "our DFT code", "energy_above_hull_meV_per_atom": 0, "magnetic_order": "none"}, "notes_on_the_results": {"notes": ["The basins leave out 5% of the cell, where the density is under 0.001 electrons per bohr³."]}, "run_times": {"this_property": ["Our DFT code, r²SCAN+rVV10 single point with Bader charges (32 atoms, 192 k-points): 8 s on 16 vCPUs (AMD EPYC)."]}}